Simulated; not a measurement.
{"formula": "Fe2TeO6", "space_group": "P4_2/mnm", "property": "surface energy and band edges", "of": {"face": "(0 0 1)", "termination": "FeO2, with TeO2 at 1.48 Å beneath it as cut"}, "method": {"name": "r²SCAN+U (U = 2.5 eV on Fe) on a slab, with HSE06 for the band edges that are marked so", "program": "dft", "known_error": "Magnets with a gap are untested, and on ten faces of other crystals ionisation energies were on average 0.8 eV too low in r²SCAN and 0.4 eV off in HSE06, and up to 1.7 and 1.1 too low. No slab in those tests had a U."}, "notes": ["The slab was started in the crystal's magnetic order, and no other was tried at the face.", "The band edges are the crystal's own, and leave out the face's states in the gap.", "The moments are sizes, for each element's outermost atoms, however deep those lie. Each is within a sphere whose radius is about 0.4 of its atom's shortest bond, so a change in that bond at the face changes the value by that alone.", "The cut breaks 18.8 Fe–O (2.03 Å) bonds per nm², for the two new faces together.", "With a U, the d or f electrons at a face may have several states, and no other was sought.", "The slab is bare and stoichiometric. A learned potential (PET-OMat) chose its cut and starting positions, from which r²SCAN+U relaxed it, with its middle held. A reconstruction may have been missed.", "The values leave out spin–orbit coupling.", "The remaining notes are on the crystal's structure and ground state.", "In our tests on oxides, the gap in r²SCAN with a U missed measured ones by 0.5 eV on average, and was about as often too wide as too narrow.", "r²SCAN+U can choose the wrong magnetic order, or give one to a crystal that really has none."], "structure": {"cell": {"a": 4.618, "c": 9.126}, "sites": [["Fe", "4e", 0, 0, 0.3348], ["Te", "2a", 0, 0, 0], ["O", "4f", 0.2961, 0.2961, 0], ["O", "8j", 0.3077, 0.3077, 0.3396]], "relaxed_in": "r²SCAN+U (U = 2.5 eV on Fe)", "starting_structure": "a measured one from the Crystallography Open Database", "slab": {"atoms": 54, "thickness_A": 27.4, "surface_cell": {"a": 4.62, "b": 4.62, "gamma": 90.0}}}, "values": {"surface_energy_J_per_m2": 1.54, "ionisation_energy_eV": 6.36, "electron_affinity_eV": 4.11, "ionisation_energy_hse06_eV": 7.14, "electron_affinity_hse06_eV": 3.83, "gap_at_face_eV": 1.82, "empty_surface_states_below_conduction_bottom_eV": 0.43, "tensile_surface_stress_averaged_over_directions_N_per_m": 1.7, "outer_atoms_move_out_from_slab_middle_A": {"O": 0.0, "Fe": -0.23}, "moment_within_spheres_of_topmost_atoms_μB": {"Fe": 3.78}, "their_moment_within_spheres_in_the_crystal_μB": {"Fe": 4.02}}, "ground_state": {"method": "r²SCAN+U", "program": "dft", "energy_above_hull_meV_per_atom": 0, "magnetic_order": "antiferromagnetic"}, "run_times": {"this_property": ["The learned potential PET-OMat, first guess at the structure, which DFT may not use (18 atoms): 15 s on 4 vCPUs (AMD EPYC).", "The learned potential PET-OMat, screening and relaxations of candidate slabs, 4 runs: from 51 s (at most 96 atoms, 1 face) to 4.7 min (at most 96 atoms, 11 faces) on 16 vCPUs, summing to 9.1 min.", "r²SCAN+U relaxation in a fixed cell, 6 runs (spin-polarised, cell with vacuum): from 23 s (36 atoms, 16 k-points, 4 steps) to 2.7 min (90 atoms, 8 k-points, 5 steps) on 16 vCPUs (AMD EPYC), summing to 9.1 min.", "r²SCAN+U single point, 8 runs (spin-polarised, cell with vacuum): from 27 s (54 atoms, 6 k-points) to 2.6 min (108 atoms, 12 k-points) on 16 vCPUs (AMD EPYC), summing to 10 min.", "r²SCAN+U single point, 4 runs (spin-polarised): from 16 s (18 atoms, 75 k-points) to 29 s (18 atoms, 90 k-points) on 4 vCPUs (AMD EPYC), summing to 90 s.", "r²SCAN+U single point with band energies, 3 runs (spin-polarised, cell with vacuum): from 73 s (54 atoms, 25 k-points, bands at 24 k-points) to 5.7 min (90 atoms, 15 k-points, bands at 22 k-points) on 16 vCPUs (AMD EPYC), summing to 12 min.", "r²SCAN+U single point with band energies (18 atoms, 75 k-points, bands at 1 k-point, spin-polarised): 17 s on 4 vCPUs (AMD EPYC).", "HSE06 single point with band energies (18 atoms, 75 k-points, bands at 5 k-points, spin-polarised): 83 s on 16 vCPUs (AMD EPYC).", "HSE06 single point, unfinished (72 atoms, 4 k-points, spin-polarised, cell with vacuum): 5.0 h on 16 vCPUs (AMD EPYC).", "HSE06 single point, 2 runs (spin-polarised, cell with vacuum): 15 min (36 atoms, 9 k-points) and 40 min (54 atoms, 6 k-points) on 16 vCPUs (AMD EPYC).", "Together these used 106 vCPU-hours.", "These runs were for 3 cuts of its faces together."]}}